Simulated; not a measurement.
{"formula": "SrLu2O4", "space_group": "Pnma", "property": "refractive index and optical absorption", "method": {"name": "r²SCAN by independent particles, moved to HSE06's gap, without excitons, local fields, phonons or spin–orbit coupling", "program": "dft", "known_error": "In our tests on 54 crystals with direct gaps over 1.2 eV, it missed the refractive index measured below the gap by 3% on average, while Abbe numbers were about a quarter too high, and absorption near the edge was often only half the measured."}, "notes": ["r²SCAN puts lutetium's filled 4f level too high, so it may form the valence top here or mix into it, where a real crystal's doesn't.", "The remaining notes are on the crystal's structure and ground state.", "The gap in r²SCAN is typically 20 to 30% too narrow, by our tests."], "caution": "The crystal's structure or ground state is in some doubt; see the notes after the results.", "values": {"refractive_index_at_long_wavelengths": 1.93, "electronic_permittivity": 3.74, "refractive_index_at_589_nm": 1.96, "refractive_index_at_589_nm_by_polarisation": {"along a": 1.94, "along b": 1.98, "along c": 1.96}, "birefringence_at_long_wavelengths": 0.035, "birefringence_at_589_nm": 0.038, "abbe_number": 48, "onset_of_direct_absorption_at_1_per_μm_eV": 5.94, "onset_above_band_gap_eV": 0.64, "onset_of_direct_absorption_at_10_per_μm_eV": 6.34, "direct_absorption_at_589_nm_per_μm": 0, "efficiency_of_an_ideal_solar_cell_0.5_μm_thick_by_direct_absorption_percent": 0.0}, "structure": {"cell": {"a": 9.965, "b": 3.331, "c": 11.73}, "sites": [["Sr", "4c", 0.2462, 0.25, 0.1508], ["Lu", "4c", 0.0739, 0.25, 0.3883], ["Lu", "4c", 0.0786, 0.25, 0.8912], ["O", "4c", 0.0757, 0.25, 0.5762], ["O", "4c", 0.2902, 0.25, 0.8306], ["O", "4c", 0.3776, 0.25, 0.521], ["O", "4c", 0.4816, 0.25, 0.2832]], "relaxed_in": "r²SCAN", "starting_structure": "a calculated one from the Open Quantum Materials Database"}, "ground_state": {"method": "r²SCAN", "program": "dft", "energy_above_hull_meV_per_atom": 0, "magnetic_order": "none"}, "notes_on_the_results": {"notes": ["Every transition is moved up by 1.24 eV, which makes the least direct gap 5.30 eV, as in HSE06. That is also its band gap.", "The transition across r²SCAN's least direct gap, at Γ, is forbidden or nearly so: its Kane energy 2|p|²/m is under 0.01 eV. The first transition at that point whose mean Kane energy is 1 eV or more lies 0.73 eV higher.", "Direct absorption that is under 1 per μm, but can still matter in a thick piece, begins at the least direct gap of 5.30 eV.", "Some polarisation reaches 1 per μm at 5.78 eV, and at 6.00 eV all of them do, a spread of 0.22 eV. By axis, it is first reached at 5.99 eV along a, 6.00 eV along b and 5.78 eV along c.", "Up to 12 eV, the mean ε₂, smoothed, has peaks of 4.2 at 7.6 eV and 4.8 at 9.1 eV.", "The onsets share the error of HSE06's gap. In our tests on crystals other than halides to which it gave 4 to 6 eV, HSE06 missed 14 measured band gaps by 0.4 eV on average, nearly always too narrow, and 28 edges of absorption by as much, either way.", "The remaining notes are on the crystal's structure and ground state.", "Learned potentials relaxed some other structures of this formula and put them higher, and DFT didn't calculate them, so one may still be lower."]}, "run_times": {"this_property": ["HSE06 single point with band energies (28 atoms, 12 k-points, bands at 4 k-points): 38 s on 16 vCPUs (AMD EPYC).", "r²SCAN single point with independent-particle optics, 2 runs (28 atoms, 60 k-points): 68 s (1 k-point for the optics, 109 empty bands) and 20 min (144 empty bands) on 4 vCPUs (AMD EPYC).", "Together these used 96 vCPU-minutes."]}}